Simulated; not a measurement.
{"formula": "Sr3ScSb3", "space_group": "P2_1/c", "property": "spin–orbit splittings at the band edges", "method": {"name": "r²SCAN with spin–orbit coupling", "program": "dft", "known_error": "In our tests on 11 semiconductors with no atom heavier than tellurium, r²SCAN's split-off energies were typically 5% under the measured ones (in Carrier and Wei, arXiv:cond-mat/0403409), while its gaps are usually too narrow, and its spin splittings have had only one test against measurement (Sakano et al., arXiv:1205.3005)."}, "notes": ["The bands, and so the gap, were made self-consistent with spin–orbit coupling, with no atom moved.", "The crystal has an inversion, which with time reversal keeps every level twofold, so no band's spins are split.", "Coordinates of k are in the reciprocal axes of the conventional cell.", "The remaining notes are on the crystal's structure and ground state.", "The gap in r²SCAN+rVV10 is typically 20 to 30% too narrow, by our tests."], "values": {"r²SCAN_gap_without_the_coupling_eV": 1.36, "r²SCAN_gap_with_the_coupling_eV": 1.32, "valence_top_at": "Γ", "conduction_bottom_at": "near k = (0.08, 0, 0)", "valence_spin_splitting_meV": 0, "valence_spin_splitting_coefficient_α_eV_Å": 0, "conduction_spin_splitting_meV": 0, "conduction_spin_splitting_coefficient_α_eV_Å": 0}, "structure": {"cell": {"a": 9.324, "b": 8.369, "c": 13.035, "beta": 98.88}, "sites": [["Sr", "4e", 0.0928, 0.2373, 0.0841], ["Sr", "4e", 0.2223, 0.7399, 0.2254], ["Sr", "4e", 0.4007, 0.1854, 0.8865], ["Sc", "4e", 0.3169, 0.5806, 0.9644], ["Sb", "4e", 0.0969, 0.0771, 0.3362], ["Sb", "4e", 0.2457, 0.6014, 0.4945], ["Sb", "4e", 0.4372, 0.0803, 0.6469]], "relaxed_in": "r²SCAN+rVV10", "starting_structure": "a guess, made by putting other elements into another crystal's structure, and relaxing or resizing it with learned potentials"}, "ground_state": {"method": "r²SCAN+rVV10", "program": "dft", "energy_above_hull_meV_per_atom": 8, "magnetic_order": "none"}, "notes_on_the_results": {"notes": ["Without the coupling, the conduction edge at Γ has three levels within 216 meV. With it, the second pair of levels there lies 161 meV higher than the first, and the third 216 meV higher. The closest fit to one threefold level has a split-off energy of 7.5 meV. That doesn't count as a value, since unrelated levels can fit so small an energy by chance.", "Without the coupling, the valence edge isn't a threefold level that lies clear of the other bands, so it gets no split-off energy."]}, "run_times": {"this_property": ["r²SCAN single point (28 atoms, 12 k-points): 30 s on 4 vCPUs (AMD EPYC).", "r²SCAN single point (28 atoms, 48 k-points): 25 s on 16 vCPUs (AMD EPYC).", "r²SCAN single point with band energies, 2 runs (28 atoms, 12 k-points): 24 s (bands at 14 k-points) and 45 s (bands at 43 k-points) on 16 vCPUs (AMD EPYC).", "r²SCAN+SOC single point with band energies (28 atoms, 12 k-points, with a search for the band edges over many further k-points): 52 s on 16 vCPUs (AMD EPYC).", "Together these used 41 vCPU-minutes."]}}